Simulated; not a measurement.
{"material": "amorphous Ge₄₅Sb₁₈Se₃₇", "family": "infrared chalcogenide glasses", "design": {"base": "Ge", "second": "Sb", "second_percent": 18, "third": "Se", "third_percent": 37, "fourth": null, "fourth_percent": 0}, "nominal_atomic_percent": {"Ge": 45.0, "Sb": 18.0, "Se": 37.0}, "method": "One cell of this glass, which learned potentials quenched from the melt and DFT then relaxed. One cell's values scatter about the glass's. The melts were cooled under a load, which was chosen to bring six trial glasses near their measured densities. So fast a quench leaves more disorder than a real glass has, and the composition may really crystallise or unmix. VASP then calculated the cells in r²SCAN+rVV10 at one k-point, without spin. A cell counts as relaxed if no force is over 0.15 eV/Å. A learned potential proposes how the ions follow a strain or a field, and directions in which it slides are pinned. That can leave one cell's modulus a fifth too high. The moduli are Voigt's averages, an upper bound. Neighbours are counted within 0.4 Å of the sum of their covalent radii but not across four-membered rings, and their means are over the atoms. The mean bond length averages each kind of bond's median. The formation energy is from the elements' crystals and molecules, whose runs had their own cutoff and k-meshes, with no correction. The electrons' responses are plain r²SCAN's. The spectrum is of independent electrons on a finer mesh, with the empty bands raised by HSE06's shift. Tauc's line is fitted where α is 100,000 to 400,000 per cm. The index is at 1550 nm, from that spectrum alone. The index leaves out the defects' absorption, below the Tauc gap or under 0.25 eV in r²SCAN. A nearly gapless cell's index can be a fifth from the others'.", "check_against_measurements": {"summary": "Against measurements on chalcogenide films and glasses, this method's mean error, and its root-mean-square error in a change, were: density 3% low and 4% (32 cases, and 1 with no value); Young's modulus 14% low and 20% (32 cases); index 7% high and 11% (18 cases); dielectric constant κ 4% high and 24% (8 cases, and 2 with no value); Tauc gap 22% low and 29% (27 cases). Over amorphous materials of all sorts, they were 1% high and 2% for 50 bond lengths, and 1% high and 13% for 53 coordination numbers. Between like materials the Tauc gap did no better than predicting no change. There were too few cases to judge dielectric constant κ. No formation energy or thermal conductivity was compared.", "properties": {"density": {"bar": "met", "least_change_taken_as_resolved": "10%"}, "Young's modulus": {"bar": "missed, with an error in a change of 20%, against a bar of 13% and 44% for predicting no change", "least_change_taken_as_resolved": "22%"}, "refractive index": {"bar": "missed, with an error in a change of 11%, against a bar of 3.5% and 22% for predicting no change", "least_change_taken_as_resolved": "13%"}, "mean bond length": {"bar": "missed, with an error in a change of 2.7% among films, against a bar of 2% and 22% for predicting no change", "least_change_taken_as_resolved": "4%"}, "mean coordination number": {"bar": "missed, with an error in a change of 13% (15% among films), against a bar of 10% and 69% for predicting no change", "least_change_taken_as_resolved": "17%"}}, "failed": {"Tauc gap, between like materials": "an error in a change of 29%, against a bar of 9% and 24% for predicting no change"}}, "atoms_in_the_cell": {"Ge": 45, "Sb": 18, "Se": 37}, "density_g_per_cm3": 5.248, "youngs_modulus_gpa": 37.068, "mean_coordination": 3.2, "mean_bond_length_angstrom": 2.563, "formation_energy_ev_per_atom": -0.037, "bulk_modulus_gpa": 29.701, "shear_modulus_gpa": 14.345, "failures": [], "structure_from_the_learned_potential": {"cubic_cell_side_angstrom": 13.817, "positions_angstrom": {"Ge": [[12.328, 6.763, 9.642], [1.763, 13.702, 3.727], [4.204, 13.589, 0.607], [10.539, 3.629, 11.658], [8.883, 6.463, 2.713], [4.21, 12.214, 7.001], [2.876, 1.862, 0.684], [11.623, 1.85, 7.034], [3.695, 9.5, 9.767], [8.526, 6.321, 9.394], [12.569, 4.767, 0.858], [2.489, 9.472, 1.982], [10.388, 11.759, 13.292], [8.382, 2.172, 4.246], [0.499, 11.503, 3.73], [9.827, 3.215, 6.007], [8.669, 10.391, 11.831], [13.278, 1.988, 9.026], [9.396, 2.185, 2.038], [12.856, 11.18, 13.512], [6.793, 6.136, 1.319], [0.796, 4.109, 8.589], [13.545, 3.943, 4.694], [9.29, 1.454, 11.839], [8.376, 6.859, 11.818], [6.091, 3.694, 0.723], [6.735, 9.399, 8.011], [3.843, 10.287, 5.534], [0.919, 12.872, 13.448], [8.233, 12.674, 5.99], [0.083, 10.138, 1.715], [1.451, 9.782, 5.279], [9.876, 10.697, 3.249], [3.146, 5.161, 3.185], [6.301, 7.626, 13.143], [12.664, 12.998, 10.051], [7.747, 1.834, 0.109], [8.006, 4.981, 6.093], [11.39, 9.15, 10.07], [4.122, 7.937, 0.899], [8.749, 0.199, 9.702], [10.601, 13.351, 6.677], [6.578, 11.894, 7.692], [0.893, 0.864, 7.235], [10.432, 4.52, 2.155]], "Sb": [[2.596, 11.775, 9.06], [2.299, 3.433, 12.447], [3.826, 13.576, 10.936], [2.425, 5.918, 0.184], [6.868, 2.95, 9.739], [12.862, 7.882, 2.699], [11.854, 11.841, 4.77], [4.38, 1.692, 8.849], [10.692, 4.703, 9.205], [6.356, 5.362, 8.199], [13.71, 9.284, 7.445], [4.763, 10.563, 3.059], [9.12, 12.648, 1.635], [4.998, 8.034, 6.424], [4.048, 6.676, 11.644], [3.432, 0.857, 6.136], [1.235, 5.54, 6.312], [13.539, 7.064, 13.762]], "Se": [[8.663, 7.044, 5.046], [10.33, 12.28, 8.894], [3.405, 4.294, 5.491], [7.032, 9.866, 13.671], [8.234, 1.676, 7.846], [11.553, 9.673, 6.076], [12.514, 6.909, 7.234], [9.09, 4.928, 13.131], [6.418, 13.583, 13.612], [10.23, 8.403, 12.231], [4.984, 3.66, 12.364], [11.217, 0.025, 12.354], [0.844, 0.711, 1.473], [13.311, 1.536, 5.185], [3.143, 3.902, 9.233], [1.742, 7.84, 3.788], [3.037, 11.665, 13.571], [10.081, 8.551, 1.985], [4.131, 13.119, 3.005], [3.125, 7.737, 8.198], [13.695, 12.515, 7.328], [6.695, 12.766, 9.942], [1.222, 0.472, 11.515], [13.329, 10.482, 11.229], [11.019, 0.445, 2.438], [4.339, 2.895, 2.348], [7.065, 0.206, 4.422], [11.285, 4.723, 4.5], [2.613, 8.826, 11.745], [0.498, 3.933, 2.44], [8.201, 10.471, 4.949], [5.169, 6.942, 2.934], [0.605, 5.798, 10.31], [6.0, 9.161, 10.25], [12.581, 3.139, 12.918], [6.757, 3.92, 4.35], [8.94, 8.386, 8.208]]}}, "structure_relaxed_by_dft": {"cubic_cell_side_angstrom": 13.842, "positions_angstrom": {"Ge": [[12.372, 6.696, 9.711], [1.801, 0.029, 3.684], [4.125, 13.482, 0.532], [10.507, 3.575, 11.795], [8.902, 6.582, 2.663], [4.105, 12.2, 7.005], [2.901, 1.808, 0.578], [11.489, 1.851, 7.083], [3.669, 9.522, 9.809], [8.615, 6.44, 9.392], [12.63, 4.823, 0.97], [2.442, 9.436, 1.961], [10.421, 11.791, 13.288], [8.467, 2.331, 4.069], [0.59, 11.61, 3.78], [9.856, 3.316, 5.932], [8.681, 10.319, 11.936], [13.202, 1.94, 9.024], [9.525, 2.423, 1.815], [12.876, 11.26, 13.532], [6.759, 5.959, 1.438], [0.793, 4.04, 8.635], [13.576, 3.956, 4.794], [9.191, 1.391, 11.974], [8.422, 6.844, 11.839], [6.222, 3.415, 0.758], [6.756, 9.444, 8.027], [3.851, 10.243, 5.558], [0.789, 13.051, 13.331], [8.214, 12.787, 5.974], [0.081, 10.248, 1.774], [1.461, 9.787, 5.279], [9.906, 10.849, 3.221], [3.115, 5.139, 3.163], [6.392, 7.504, 13.276], [12.62, 13.002, 10.017], [7.678, 1.122, 0.245], [7.972, 5.019, 6.085], [11.48, 9.092, 10.147], [4.235, 8.024, 0.961], [8.712, 0.175, 9.805], [10.581, 13.347, 6.702], [6.526, 11.943, 7.636], [0.822, 0.841, 7.19], [10.549, 4.674, 2.351]], "Sb": [[2.553, 11.823, 9.157], [2.387, 3.477, 12.401], [3.839, 13.732, 10.866], [2.565, 5.949, 0.157], [7.022, 3.083, 9.909], [12.892, 7.97, 2.717], [11.946, 11.992, 4.752], [4.546, 1.726, 8.735], [10.647, 4.662, 9.292], [6.426, 5.438, 8.295], [13.693, 9.325, 7.425], [4.693, 10.566, 3.054], [9.211, 12.878, 1.55], [5.025, 7.99, 6.467], [4.286, 6.625, 11.624], [3.301, 0.782, 6.091], [1.286, 5.512, 6.38], [13.687, 7.05, 13.812]], "Se": [[8.643, 7.073, 5.037], [10.309, 12.323, 8.912], [3.394, 4.229, 5.496], [7.147, 9.737, 13.823], [8.32, 1.729, 7.992], [11.605, 9.729, 5.928], [12.556, 6.928, 7.284], [9.072, 4.945, 13.182], [6.183, 12.969, 13.45], [10.32, 8.367, 12.286], [5.081, 3.615, 12.39], [11.251, 0.018, 12.255], [0.77, 0.805, 1.297], [13.178, 1.58, 5.17], [3.152, 3.842, 9.298], [1.676, 7.834, 3.819], [2.792, 11.689, 13.534], [10.139, 8.68, 2.023], [4.159, 13.175, 2.988], [3.131, 7.738, 8.231], [13.733, 12.475, 7.252], [6.652, 12.756, 9.911], [1.254, 0.642, 11.388], [13.375, 10.504, 11.256], [11.089, 0.623, 2.429], [4.255, 2.811, 2.343], [7.203, 0.307, 4.297], [11.377, 4.945, 4.701], [2.68, 8.691, 11.781], [0.498, 3.894, 2.545], [8.134, 10.614, 4.839], [5.14, 6.964, 3.002], [0.636, 5.757, 10.344], [6.0, 9.258, 10.276], [12.603, 3.171, 13.088], [6.666, 3.895, 4.424], [9.012, 8.594, 8.304]]}}, "run_times": ["melt and quench on a learned NEP in LAMMPS, and an anneal on PET-MAD-S 1.6, 6 runs (100 atoms): 1,100 to 1,504 s each on 4 vCPUs (AMD EPYC).", "r²SCAN+rVV10 relaxation in VASP, 6 runs (100 atoms): 547 to 1,253 s each on 16 vCPUs (AMD EPYC, Intel Xeon).", "r²SCAN response to a field in VASP, with no result: 120 s on 16 vCPUs (AMD EPYC).", "r²SCAN+rVV10 elastic constants in VASP, 6 runs (100 atoms): 583 to 1,071 s each on 16 vCPUs (AMD EPYC, Intel Xeon).", "HSE06 levels in VASP, 4 runs (100 atoms): 107 to 168 s each on 16 vCPUs (AMD EPYC, Intel Xeon).", "r²SCAN optical spectrum in VASP, 4 runs (100 atoms): 533 to 1,524 s each on 16 vCPUs (AMD EPYC).", "r²SCAN response to a field in VASP, 3 runs (100 atoms): 3,348 to 4,710 s each on 16 vCPUs (AMD EPYC).", "r²SCAN+rVV10 force constants in VASP, 3 runs (100 atoms): 516 to 1,012 s each on 16 vCPUs (AMD EPYC)."]}